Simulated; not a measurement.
{"formula": "K3Mn2GeCl9", "space_group": "P-3m1", "property": "relaxed structure and formation energy", "method": {"name": "r²SCAN+U+rVV10 (U = 1.7 eV on Mn)", "program": "dft", "known_error": "On oxides and halides with a U in our tests, it missed measured formation enthalpies by 0.03 eV per atom and volumes by 2% on average. Its competing phases and elements may have used any of our builds. Put on one zero, their energies agreed within 0.13 meV per atom in nine of ten, but about one magnetic run in fifty ended in another state."}, "notes": ["A learned potential took the relaxation's first steps, and DFT finished it. No distortion of lower symmetry was looked for, except any that an order of spins or orbitals brings, so the crystal may be unstable against one.", "The hull is built from a list of measured and predicted phases of these elements, in the same method. Most of those were relaxed by a learned potential and then loosely by DFT, which in a few left the potential's cell as it was.", "The energies of the metals with a U, and of O₂, F₂ and Cl₂, each have a shift that is fitted to measured formation enthalpies.", "A label such as K1 counts that element's sites, in the structure's order.", "The formation energy is relative to bcc K, Mn's fitted energy, diamond Ge and Cl₂'s fitted energy.", "Our list of phases has no other structure of this formula, so none was compared.", "In our tests on five chlorides and bromides, the gap in r²SCAN with a U was up to 1.5 eV too narrow.", "r²SCAN+U+rVV10 can choose the wrong magnetic order, or give one to a crystal that really has none."], "values": {"formation_energy_eV_per_atom": -1.719, "energy_above_hull_meV_per_atom": 53, "band_gap_eV": 3.19, "gap_is_direct": false, "least_direct_gap_eV": 3.43, "density_g_per_cm3": 2.65, "volume_Å3_per_atom": 25.89, "magnetic_order": "antiferromagnetic", "kind_of_order_is_decided_in_this_method": true, "net_moment_μB_per_formula_unit": 0.0, "dimensions_of_bonding": 3, "is_polar": false, "nearest_neighbours_Å": {"Mn–Cl": 2.5, "Ge–Cl": 2.59, "K–Cl": 3.56}, "neighbours": {"K1": "12 Cl (6 at 3.56 and 6 at 3.57 Å) [KCl₁₂ cuboctahedron]", "K2": "12 Cl (9 at 3.58 and 3 at 3.60 Å) [KCl₁₂ cuboctahedron]", "Mn": "6 Cl at 2.50 Å [MnCl₆ octahedron]", "Ge": "6 Cl at 2.59 Å [GeCl₆ octahedron]", "Cl1": "2 Mn at 2.50 Å (180° apart) and 4 K (2 at 3.57 and 2 at 3.58 Å)", "Cl2": "1 Mn at 2.50 Å, 1 Ge at 2.59 Å (Mn–Cl–Ge 180°) and 4 K (1 at 3.56, 2 at 3.58 and 1 at 3.60 Å)"}, "lowest_mixture_of_other_formulas": [{"formula": "KMnCl3", "space_group": "Pnma", "share_of_atoms": 0.667, "formation_energy_eV_per_atom": -1.919, "structure_is_from": "the Materials Project"}, {"formula": "KGeCl3", "space_group": "P2_1/m", "share_of_atoms": 0.333, "formation_energy_eV_per_atom": -1.477, "structure_is_by_analogy": true}], "energy_above_that_mixture_meV_per_atom": 53}, "structure": {"cell": {"a": 7.15, "c": 8.77}, "sites": [["K", "1a", 0, 0, 0], ["K", "2d", "1/3", "2/3", 0.3334], ["Mn", "2d", "1/3", "2/3", 0.8393], ["Ge", "1b", 0, 0, 0.5], ["Cl", "3e", 0.5, 0, 0], ["Cl", "6i", 0.1701, 0.8299, 0.6725]], "relaxed_in": "r²SCAN+U+rVV10 (U = 1.7 eV on Mn)", "before_relaxation": {"source": "a calculated one from the Alexandria database", "space_group": "P-3m1", "cell": {"a": 7.241, "c": 8.882}, "sites": [["K", "1a", 0, 0, 0], ["K", "2d", "1/3", "2/3", 0.3289], ["Mn", "2d", "1/3", "2/3", 0.8381], ["Ge", "1b", 0, 0, 0.5], ["Cl", "3e", 0.5, 0, 0], ["Cl", "6i", 0.1709, 0.8291, 0.6736]]}}, "notes_on_the_results": {"notes": ["Through its 6 Cl, Mn shares corners with 3 Mn (Mn–Cl–Mn 180°) and 3 Ge. Through its 6 Cl, Ge shares corners with 6 Mn. That count leaves out K.", "Occupations of the d shells' natural orbitals, out of 1 for each spin, with U = 1.7 eV on Mn: Mn, majority 1.00 × 3, 0.99 × 2 and minority 0.10 × 2, 0.03 × 3.", "The band gap is indirect, from K to A. The least direct gap lies at H."]}, "run_times": {"relaxation_and_ground_state": ["The learned potential PET-OMat, first guess at the structure, which DFT may not use (15 atoms): 10 s on 4 vCPUs (Intel Xeon).", "r²SCAN+U+rVV10 single point, 4 runs (15 atoms, spin-polarised): from 18 s (36 k-points, light settings) to 25 s (48 k-points, light settings) on 4 vCPUs (Intel Xeon), summing to 88 s.", "r²SCAN+U+rVV10 single point, 6 runs (30 atoms, spin-polarised, light settings): from 15 s to 26 s (both of those: 24 k-points) on 16 vCPUs (Intel Xeon), summing to 1.8 min.", "r²SCAN+U+rVV10 relaxation, 3 runs (15 atoms, spin-polarised): from 12 s (36 k-points, 6 steps) to 31 s (135 k-points, 4 steps) on 16 vCPUs (Intel Xeon), summing to 57 s.", "r²SCAN+U+rVV10 single point with band energies, 2 runs (15 atoms, 135 k-points, spin-polarised): 17 s (bands at 9 k-points) and 45 s (bands at 26 k-points) on 16 vCPUs (Intel Xeon).", "Together these used 67 vCPU-minutes."]}}